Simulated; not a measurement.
{"formula": "C6H12CaO12Zn", "space_group": "C2/c", "property": "spin–orbit splittings at the band edges", "method": {"name": "r²SCAN with spin–orbit coupling", "program": "dft", "known_error": "In our tests on 11 semiconductors with no atom heavier than tellurium, r²SCAN's split-off energies were typically 5% under the measured ones (in Carrier and Wei, arXiv:cond-mat/0403409), while its gaps are usually too narrow, and its spin splittings have had only one test against measurement (Sakano et al., arXiv:1205.3005)."}, "notes": ["The bands, and so the gap, were made self-consistent with spin–orbit coupling, with no atom moved.", "The crystal has an inversion, which with time reversal keeps every level twofold, so no band's spins are split.", "Coordinates of k are in the reciprocal axes of the conventional cell.", "The remaining notes are on the crystal's structure and ground state.", "The gap in r²SCAN+rVV10 is typically 20 to 30% too narrow, by our tests."], "structure": {"cell": {"a": 13.425, "b": 7.555, "c": 12.978, "beta": 120.24}, "sites": [["Ca", "4e", 0, 0.1248, 0.25], ["Zn", "4c", 0.25, 0.25, 0], ["H", "8f", 0.039, 0.192, 0.9738], ["H", "8f", 0.1008, 0.3065, 0.0901], ["H", "8f", 0.1133, 0.3802, 0.6247], ["H", "8f", 0.1485, 0.3299, 0.4512], ["H", "8f", 0.1676, 0.1418, 0.5092], ["H", "8f", 0.2533, 0.3363, 0.7441], ["C", "8f", 0.1267, 0.169, 0.7396], ["C", "8f", 0.1575, 0.4973, 0.2912], ["C", "8f", 0.1626, 0.3495, 0.7194], ["O", "8f", 0.0715, 0.0696, 0.6512], ["O", "8f", 0.109, 0.2215, 0.4522], ["O", "8f", 0.1028, 0.2749, 0.0182], ["O", "8f", 0.1129, 0.3561, 0.2358], ["O", "8f", 0.1525, 0.1168, 0.8436], ["O", "8f", 0.2009, 0.4877, 0.9032]], "relaxed_in": "r²SCAN+rVV10", "starting_structure": "a measured one from the Crystallography Open Database"}, "values": {"r²SCAN_gap_without_the_coupling_eV": 4.67, "r²SCAN_gap_with_the_coupling_eV": 4.67, "valence_top_at": "zone-boundary point k = (0.5, 0.5, −0.5)", "conduction_bottom_at": "Γ", "valence_spin_splitting_meV": 0, "valence_spin_splitting_coefficient_α_eV_Å": 0, "conduction_spin_splitting_meV": 0, "conduction_spin_splitting_coefficient_α_eV_Å": 0}, "ground_state": {"method": "r²SCAN+rVV10", "program": "dft", "energy_above_hull_meV_per_atom": 69, "magnetic_order": "none"}, "notes_on_the_results": {"notes": ["Without the coupling, neither edge is a threefold level that lies clear of the other bands, so no split-off energy is given.", "The remaining notes are on the crystal's structure and ground state.", "Its volume ends 6% smaller than in the measured structure from which it began. The calculation leaves out thermal and zero-point expansion."]}, "run_times": {"this_property": ["r²SCAN single point, 2 runs (64 atoms): 7 s (18 k-points) and 19 s (75 k-points) on 16 vCPUs (AMD EPYC).", "r²SCAN single point with band energies, 2 runs (64 atoms, 18 k-points): 14 s (bands at 26 k-points) and 23 s (bands at 34 k-points) on 16 vCPUs (AMD EPYC).", "r²SCAN+SOC single point with band energies (64 atoms, 18 k-points, with a search for the band edges over many further k-points): 33 s on 16 vCPUs (AMD EPYC).", "Together these used 26 vCPU-minutes."]}}